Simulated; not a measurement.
{"formula": "HfPdAgZn", "space_group": "F-43m", "property": "optical response and colour of a metal", "method": {"name": "r²SCAN", "program": "dft", "known_error": "In our tests on 21 metals, its reflectance near 633 nm missed the measured one by 4 percentage points in the median, but by 19 to 28 in copper, TiN and AuAl₂, and in an earlier test by 38 in VN."}, "notes": ["The spectrum is that of independent particles, without local fields or spin–orbit coupling. The free electrons' damping isn't calculated, but taken as 0.1 eV. The transitions between bands are smeared by 0.1 eV, and their lifetimes, which would smooth peaks and dips, are left out.", "A reflectance is a flat surface's at normal incidence, and the colour is that of its mirror reflection in daylight. They and ε are means over polarisations. The film is free-standing and has that mean ε, and the sunlight is AM1.5G. The sphere is far smaller than the wavelength, and a value for a range is a mean over photon energy. The dip is the lowest clear local minimum from 390 to 750 nm, and its place is only rough.", "r²SCAN puts the filled d bands of Ag too high, so any transitions from them begin too low, in a true metal by some tenths of an eV.", "The lowest plasmon is taken as the first energy at which ε₁ rises through zero with an ε₂ under 2, or under 5 if that zero is sharp. The strongest peak of energy loss can lie far higher. Over 8 eV ε₁ often grazes zero, so the plasmon can be many eV wide, and another zero could have counted. Its energy hasn't been tested against measurement."], "structure": {"cell": {"a": 6.435}, "sites": [["Hf", "4a", 0, 0, 0], ["Pd", "4c", 0.25, 0.25, 0.25], ["Ag", "4d", 0.75, 0.75, 0.75], ["Zn", "4b", 0.5, 0.5, 0.5]], "relaxed_in": "r²SCAN", "starting_structure": "a calculated one from the Open Quantum Materials Database"}, "values": {"unscreened_plasma_energy_of_free_electrons_eV": 4.94, "lowest_plasmon_eV": 12.65, "interband_onset_eV": null, "reflectance_percent": {"450 nm": 38, "550 nm": 31, "633 nm": 55, "650 nm": 59}, "permittivity_at_633_nm": {"ε1": -4.7, "ε2": 7.1}, "dip_in_reflectance": {"wavelength_nm": 550, "reflectance_percent": 31}, "interband_ε2": {"0.5 eV": 84, "0.75 eV": 59, "1 eV": 32, "1.25 eV": 19, "1.5 eV": 13, "2 eV": 6.4, "3 eV": 8.7, "5 eV": 9.0}, "plasmonic_quality_−ε1/ε2_at_633_nm": 0.66, "colour_CIELAB": {"L*": 67, "a*": 16, "b*": -2, "C*": 16}, "sunlight_absorbed_by_an_opaque_piece_percent": 40, "daylight_through_a_10_nm_film_percent": 50, "absorption_of_a_small_sphere_in_water_um2_per_um3": {"400 to 700 nm": 23, "700 to 1350 nm": 6.1}, "mean_interband_ε2_from_800_to_2500_nm": 39}, "ground_state": {"method": "r²SCAN", "program": "dft", "energy_above_hull_meV_per_atom": 113, "magnetic_order": "none"}, "notes_on_the_results": {"notes": ["The mean ε₁ first rises through zero at 2.16 eV, but with an ε₂ of 6.2 that is too damped to count as a plasmon. The lowest zero that is sharp, or has little loss, is the plasmon at 12.65 eV.", "Up to 8 eV, the mean ε₂ of the transitions between bands has local peaks of 86 at 0.5 eV and 13 at 3.7 eV. It is already over 1 at 0.3 eV, the lowest energy that is looked at, so no onset is given. A clear window, in which it stays under 1 just above the plasmon, is looked for only where the plasmon lies under 5 eV.", "Between 0.5 and 5 eV, a small sphere of it in water absorbs with its most prominent peak at 2.05 eV, where its cross-section for each volume is 34 μm² per μm³ and ε is −2.5 + 6.3i. By 5 eV that cross-section has risen further, to 52. The sphere's plasmon needs ε₁ near −3.5 and a small ε₂."]}, "run_times": {"this_property": ["r²SCAN single point with independent-particle optics (4 atoms, 1,024 k-points, 70 bands, k·p interpolation between the k-points): 33 s on 4 vCPUs (Intel Xeon)."]}}